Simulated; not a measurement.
{"formula": "Cu3Ga7Se12", "space_group": "Cm", "property": "band gap", "method": {"name": "HSE06, without phonons or spin–orbit coupling, but for the values that name the coupling", "program": "dft", "known_error": "In our tests on 80 compounds of Cu or Ag, HSE06 missed the measured gap by 0.35 eV on average, and was usually too narrow."}, "notes": ["The change that spin–orbit coupling makes to the gap is from HSE06 made self-consistent with it.", "Coordinates of k are in the reciprocal axes of the conventional cell.", "The remaining notes are on the crystal's structure and ground state.", "r²SCAN puts Cu's and Ag's filled d levels too high, so such a compound's gap is typically 0.6 to 1.1 eV too narrow, and can close."], "values": {"band_gap_eV": 0.46, "gap_type": "direct", "valence_top_at": "Γ", "conduction_bottom_at": "Γ", "least_direct_gap_eV": 0.46, "band_gap_with_spin_orbit_eV": 0.45, "least_direct_gap_with_spin_orbit_eV": 0.45}, "structure": {"cell": {"a": 20.608, "b": 3.901, "c": 15.646, "beta": 124.74}, "sites": [["Cu", "2a", 0, 0, 0], ["Cu", "2a", 0.0026, 0, 0.258], ["Cu", "2a", 0.336, 0, 0.2593], ["Ga", "2a", 0.3256, 0, 0.7466], ["Ga", "2a", 0.3352, 0, 0.9888], ["Ga", "2a", 0.6622, 0, 0.4964], ["Ga", "2a", 0.6649, 0, 1.0006], ["Ga", "2a", 0.6736, 0, 0.2563], ["Ga", "2a", 0.9947, 0, 0.4927], ["Ga", "2a", 0.9982, 0, 0.7372], ["Se", "2a", 0.2457, 0, 0.8074], ["Se", "2a", 0.255, 0, 0.0669], ["Se", "2a", 0.2558, 0, 0.3232], ["Se", "2a", 0.2528, 0, 0.5575], ["Se", "2a", 0.5828, 0, 0.0636], ["Se", "2a", 0.5828, 0, 0.3099], ["Se", "2a", 0.5867, 0, 0.5698], ["Se", "2a", 0.5879, 0, 0.8115], ["Se", "2a", 0.9153, 0, 0.3094], ["Se", "2a", 0.915, 0, 0.558], ["Se", "2a", 0.9181, 0, 0.8111], ["Se", "2a", 0.9214, 0, 0.0689]], "relaxed_in": "r²SCAN", "starting_structure": "a calculated one from the Materials Project"}, "ground_state": {"method": "r²SCAN", "program": "dft", "energy_above_hull_meV_per_atom": 32, "band_gap_eV": 0.0, "magnetic_order": "none"}, "notes_on_the_results": {"notes": ["The valence bands are as high at the zone-boundary point k = (0, 0, 0.5), to within 0.01 eV."]}, "run_times": {"this_property": ["HSE06 single point with band energies, 4 runs (22 atoms): from 53 s (24 k-points, bands at 4 k-points) to 87 s (48 k-points, bands at 4 k-points) on 32 vCPUs (AMD EPYC), summing to 4.7 min.", "HSE06 single point with band energies, 2 runs (22 atoms, 12 k-points): 49 s (bands at 4 k-points) and 62 s (bands at 5 k-points) on 16 vCPUs (AMD EPYC).", "HSE06 single point, 2 runs (22 atoms): 46 s (24 k-points) and 54 s (48 k-points) on 32 vCPUs (AMD EPYC).", "HSE06 single point (22 atoms, 12 k-points): 31 s on 16 vCPUs (AMD EPYC).", "r²SCAN+SOC single point with band energies (22 atoms, 54 k-points, with a search for the band edges over many further k-points): 98 s on 16 vCPUs (AMD EPYC).", "HSE06+SOC single point with band energies, 2 runs (22 atoms, 24 k-points): 31 min (bands at 5 k-points) and 39 min (bands at 2 k-points) on 8 vCPUs (AMD EPYC).", "Together these used 14 vCPU-hours."]}}